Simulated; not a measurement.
{"formula": "Ta2FePtSn2", "space_group": "I-42d", "property": "orbital make-up of the electronic states", "method": {"name": "r²SCAN, with Löwdin's projections of the states", "program": "our DFT code", "known_error": "In our tests on 61 crystals, our DFT code and VASP agreed within 0.05 eV on a centre and 1 point on a share nine times in ten, but another choice of orbitals often changes a share by 10 to 60% of itself, and typically moves a centre by 0.1 eV, or by 0.3 for an early metal's d and 0.7 for a metal's p."}, "notes": ["Our DFT code projects the states on free atoms' orbitals, made orthogonal by Löwdin's method, and our own script averages over energy, so counts and shares are approximate.", "A shell's centre is the mean energy of the middle 80% of its filled states, over all its element's atoms, and its marks are the means around their 10% and 90% points. Its count includes its share of the bonds, so a formally empty shell has one too.", "Energies are from the valence-band top, and states are counted down to −12 eV, or −17 for Ta 5d, Sn 5s and Sn 5p. A shell may have gaps between its marks, so its centre is a mean and needn't be a level. Weight in a distant band can pull a mark far out, and the centre too.", "The shares of the highest filled and the lowest empty state are means over any states that are degenerate with them. Those within 0.3 eV can differ, since a flatter band nearby can outweigh that state.", "The rest of the states lies in shells that aren't named, such as most elements' outer s, or in no orbital, as between the atoms. Most metals' empty p shells aren't projected on, so their neighbours' counts and shares take in part of that weight.", "These states are calculated without spin–orbit coupling, which would split Pt 5d, Sn 5p and Ta 5d.", "The remaining notes are on the crystal's structure and ground state.", "r²SCAN puts the magnetic metals Cr, Fe and Co too low in energy beside many of their compounds, so one that has been made can seem unstable, most of all where that element is among its competing phases.", "In an intermetallic compound, boride, carbide or silicide of a transition metal, the gap in r²SCAN can be too wide as well as too narrow."], "caution": "The crystal's structure or ground state is in some doubt; see the notes after the results.", "values": {"filled_shells": {"Ta 5d": {"electrons_per_atom": 3.9, "centre_eV": -2.23, "lower_mark_eV": -5.7, "upper_mark_eV": -0.6}, "Fe 3d": {"electrons_per_atom": 7.0, "centre_eV": -1.35, "lower_mark_eV": -2.7, "upper_mark_eV": -0.4}, "Pt 5d": {"electrons_per_atom": 8.8, "centre_eV": -4.55, "lower_mark_eV": -5.8, "upper_mark_eV": -2.7}, "Sn 5s": {"electrons_per_atom": 1.3, "centre_eV": -8.06, "lower_mark_eV": -9.6, "upper_mark_eV": -3.7}, "Sn 5p": {"electrons_per_atom": 3.0, "centre_eV": -3.17, "lower_mark_eV": -5.8, "upper_mark_eV": -0.8}}, "shares_within_0.3_eV_of_the_valence_band_top_percent": {"Fe 3d": 56, "Ta 5d": 23, "Sn 5p": 10, "Pt 5d": 2, "Sn 5s": 1, "the rest": 7}, "shares_within_0.3_eV_of_the_conduction_band_bottom_percent": {"Ta 5d": 66, "Fe 3d": 16, "Sn 5p": 8, "Pt 5d": 7, "the rest": 2}, "shares_of_the_highest_filled_state_percent": {"Fe 3d": 64, "Ta 5d": 17, "Sn 5p": 7, "Pt 5d": 2, "Sn 5s": 1, "the rest": 9}, "shares_of_the_lowest_empty_state_percent": {"Ta 5d": 98, "the rest": 2}}, "structure": {"cell": {"a": 6.107, "c": 12.094}, "sites": [["Ta", "8d", 0.2348, 0.25, 0.125], ["Fe", "4a", 0, 0, 0], ["Pt", "4b", 0, 0, 0.5], ["Sn", "8d", 0.7638, 0.25, 0.125]], "relaxed_in": "r²SCAN", "starting_structure": "a calculated one from the Open Quantum Materials Database"}, "ground_state": {"method": "r²SCAN", "program": "our DFT code", "energy_above_hull_meV_per_atom": 9, "magnetic_order": "none"}, "notes_on_the_results": {"notes": ["The remaining notes are on the crystal's structure and ground state.", "The crystal lies 9 meV per atom above another structure of this formula, one from our own calculations in space group R3m."]}, "run_times": {"this_property": ["Our DFT code, r²SCAN single point with density of states (12 atoms, 5×5×5 k-mesh, 10×10×10 k-mesh for the density of states): 38 s on 16 vCPUs (AMD EPYC)."]}}